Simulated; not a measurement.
{"series": "Core levels after adsorption of the halogens on Ir(111), with a quarter layer of O in fcc hollows (2×2)", "what_changes": "the halogen", "about": "These values are gathered from the members' own records, and the series may have further members that aren't given here. A pair of members is compared in the methods that have both. The methods disagree on it if two put it in opposite orders, each by more than any stated margin, and it's otherwise too close to tell if one is within that margin. Signs are counted likewise. A percentage is null where the mean size is within the margin. Agreement between methods doesn't show that they're right.", "quantities": [{"quantity": "shift of the named atom's line from the free molecule's, in eV", "methods_and_checks": ["Plane-wave PAW DFT in VASP 6.6.1, as the difference of total energies with and without a core hole, corrected on a surface for the hole's periodic images. Each functional takes the same structure, which r²SCAN+rVV10 in our DFT code relaxed, mostly from a learned potential's proposal. Each element's binding energies are tied to one measured line, so the functionals' agreement on their size shows little, and it's their changes between members that test them. The runs have a frozen core, and on our test molecules r²SCAN's 2p shifts of Al, Si, P and S were on average 6 to 7% larger than all-electron PySCF's, by up to 0.6 eV, and some metals' were off by as large a share or more. A small shift whose initial- and final-state parts nearly cancel can be off by a larger one. A member with unlike atoms of an element gives the sort that its note names. Unless the quantity names an element, that atom can be of another element from one member to the next, as the one that binds comes first. Outside metals each face has its own zero, its vacuum level, so a change of binding energy between faces includes that of their potentials, and spectra wouldn't show it as it stands. Members can differ in their site and coverage, and their own records have the known errors."], "members": [{"member": "Cl2", "note": "2p3/2 of Cl in Cl2, bonded to Cl, and to Ir of the surface; counted from free Cl2's Cl bonded to Cl", "r²SCAN": -3.98, "RPBE": -4.04, "PBEsol": -3.75}, {"member": "Br2", "note": "3d5/2 of Br in Br2, bonded to Br, and to Ir of the surface; counted from free Br2's Br bonded to Br", "r²SCAN": -2.99, "RPBE": -3.01, "PBEsol": -2.8}], "agreement": {"margin": 0.1, "all methods": {"on_each_member's_sign": {"agree": 2, "disagree": 0}, "on_each_pair's_order": {"agree": 1, "disagree": 0}}, "RPBE against r²SCAN": {"on_each_member's_sign": {"agree": 2, "disagree": 0}, "on_each_pair's_order": {"agree": 1, "disagree": 0}, "mean_difference": -0.04, "mean_absolute_difference_as_percent_of_the_mean_size": 1.1, "mean_absolute_difference_in_changes_between_members_as_percent_of_their_mean_size": 4.0}, "PBEsol against r²SCAN": {"on_each_member's_sign": {"agree": 2, "disagree": 0}, "on_each_pair's_order": {"agree": 1, "disagree": 0}, "mean_difference": 0.21, "mean_absolute_difference_as_percent_of_the_mean_size": 6.0, "mean_absolute_difference_in_changes_between_members_as_percent_of_their_mean_size": 4.0}}}, {"quantity": "shift from the substrate's own line, of a surface atom that the species has changed, in eV", "methods_and_checks": ["Plane-wave PAW DFT in VASP 6.6.1, as the difference of total energies with and without a core hole, corrected on a surface for the hole's periodic images. Each functional takes the same structure, which r²SCAN+rVV10 in our DFT code relaxed, mostly from a learned potential's proposal. Each element's binding energies are tied to one measured line, so the functionals' agreement on their size shows little, and it's their changes between members that test them. The runs have a frozen core, and on our test molecules r²SCAN's 2p shifts of Al, Si, P and S were on average 6 to 7% larger than all-electron PySCF's, by up to 0.6 eV, and some metals' were off by as large a share or more. A small shift whose initial- and final-state parts nearly cancel can be off by a larger one. A member with unlike atoms of an element gives the sort that its note names. Unless the quantity names an element, that atom can be of another element from one member to the next, as the one that binds comes first. Outside metals each face has its own zero, its vacuum level, so a change of binding energy between faces includes that of their potentials, and spectra wouldn't show it as it stands. Members can differ in their site and coverage, and their own records have the known errors."], "members": [{"member": "Cl2", "note": "4f7/2 of surface Ir bonded to 9 Ir, and to Cl of the species", "r²SCAN": -0.26, "RPBE": -0.26, "PBEsol": -0.25}, {"member": "Br2", "note": "4f7/2 of surface Ir bonded to 9 Ir, and to Br of the species", "r²SCAN": -0.33, "RPBE": -0.33, "PBEsol": -0.31}], "agreement": {"margin": 0.1, "all methods": {"on_each_member's_sign": {"agree": 2, "disagree": 0}, "on_each_pair's_order": {"agree": 0, "disagree": 0, "too_close_to_tell": 1}}, "RPBE against r²SCAN": {"on_each_member's_sign": {"agree": 2, "disagree": 0}, "on_each_pair's_order": {"agree": 0, "disagree": 0, "too_close_to_tell": 1}, "mean_difference": 0.0, "mean_absolute_difference_as_percent_of_the_mean_size": 0.0, "mean_absolute_difference_in_changes_between_members_as_percent_of_their_mean_size": null}, "PBEsol against r²SCAN": {"on_each_member's_sign": {"agree": 2, "disagree": 0}, "on_each_pair's_order": {"agree": 0, "disagree": 0, "too_close_to_tell": 1}, "mean_difference": 0.015, "mean_absolute_difference_as_percent_of_the_mean_size": 5.1, "mean_absolute_difference_in_changes_between_members_as_percent_of_their_mean_size": null}}}]}